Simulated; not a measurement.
{"formula": "KAs4O6At", "space_group": "P6/mmm", "property": "electric field gradients and quadrupole couplings", "method": {"name": "r²SCAN+rVV10", "program": "dft", "known_error": "In our tests on 74 crystals, 83 quadrupole couplings of various elements lay typically 10% from the measured ones, and within 25% four times in five, though small ones can be far off."}, "notes": ["The gradients are for atoms at rest. Vzz is the tensor's principal value of largest size. A coupling is the size of eQVzz/h, for the isotope's tabulated quadrupole moment Q (Stone, IAEA, INDC(NDS)-0833, 2021).", "Spin–orbit coupling is left out, which can move the gradients at and beside At. In our tests it moved some heavy elements' by next to nothing, and Bi's in Bi₂Se₃ by over half.", "We haven't compared a gradient at At with measurement, so the known error doesn't cover it.", "The remaining notes are on the crystal's structure and ground state.", "Nearly all the compounds of At from which the hull is built are copies of like elements' compounds, so a missing competing phase is likelier than usual.", "Spin–orbit coupling, left out unless a result names it, is strong in At. In our r²SCAN tests it raised four astatides' formation energies by 0.2 eV per At atom, lowered KAtF₄'s by as much, and narrowed the astatides' gaps by up to 0.9 eV.", "The gap in r²SCAN+rVV10 is typically 20 to 30% too narrow, by our tests.", "With spin–orbit coupling a gap in r²SCAN+rVV10 is usually too narrow, so it needn't be nearer the real one than the gap without."], "caution": "Some of these results are doubtful; see the notes after them.", "values": {"sites": {"K": {"Vzz_1e21_V_per_m2": 1.56, "asymmetry": 0.0, "isotope": "39K", "quadrupole_coupling_size_MHz": 2.27, "highest_NQR_line_MHz": 1.14}, "As": {"Vzz_1e21_V_per_m2": -24.0, "asymmetry": 0.0, "Vzz_axis": "along c", "isotope": "75As", "quadrupole_coupling_size_MHz": 181, "highest_NQR_line_MHz": 90.3}, "O": {"Vzz_1e21_V_per_m2": 10.2, "asymmetry": 0.85, "isotope": "17O", "quadrupole_coupling_size_MHz": 6.29, "highest_NQR_line_MHz": 1.7}, "At": {"Vzz_1e21_V_per_m2": 12.4, "asymmetry": 0.0}}}, "structure": {"cell": {"a": 5.281, "c": 9.143}, "sites": [["K", "1a", 0, 0, 0], ["As", "4h", "1/3", "2/3", 0.2797], ["O", "6i", 0.5, 0, 0.173], ["At", "1b", 0, 0, 0.5]], "relaxed_in": "r²SCAN+rVV10", "starting_structure": "a guess, made by putting other elements into another crystal's structure, with its cell estimated from like compounds, by learned potentials and a fit to DFT's volumes"}, "ground_state": {"method": "r²SCAN+rVV10", "program": "dft", "energy_above_hull_meV_per_atom": 0, "magnetic_order": "none"}, "notes_on_the_results": {"notes": ["By Löwdin's projections, As's p orbital along the axis of Vzz holds 0.95 electrons, and the two across it 0.61 each on average. These counts move charge from anions to cations, so they compare only between sites with like neighbours, and to about 0.03 electron. In our tests such counts followed large changes of a gradient, but not always those of about 10%.", "Where the asymmetry is near 1, Vzz's sign and axis say little."]}, "run_times": {"this_property": ["r²SCAN+rVV10 single point with electric field gradients (12 atoms, 196 k-points): 28 s on 4 vCPUs (Intel Xeon).", "r²SCAN+rVV10 single point (12 atoms, 196 k-points): 29 s on 4 vCPUs (Intel Xeon).", "Together these used 3.8 vCPU-minutes."]}}